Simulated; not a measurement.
{"formula": "Sc4Pd3Ge", "space_group": "R-3m", "property": "orbital make-up of the electronic states", "method": {"name": "r²SCAN, with Löwdin's projections of the states", "program": "our DFT code", "known_error": "In our tests on 61 crystals, our DFT code and VASP agreed within 0.05 eV on a centre and 1 point on a share nine times in ten, but another choice of orbitals often changes a share by 10 to 60% of itself, and typically moves a centre by 0.1 eV, or by 0.3 for an early metal's d and 0.7 for a metal's p."}, "notes": ["Our DFT code projects the states on free atoms' orbitals, made orthogonal by Löwdin's method, and our own script averages over energy, so counts and shares are approximate.", "A shell's centre is the mean energy of the middle 80% of its filled states, over all its element's atoms, and its marks are the means around their 10% and 90% points. Its count includes its share of the bonds, so a formally empty shell has one too.", "Energies are from the Fermi level, and states are counted down to −12 eV, or −17 for Sc 3d, Ge 4s and Ge 4p. A shell may have gaps between its marks, so its centre is a mean and needn't be a level. Weight in a distant band can pull a mark far out, and the centre too.", "Densities of states are of both spins, and are converged to about 5%, except beside narrow peaks and in dips. Those at the Fermi level are averaged over about 0.1 eV, so beside a steep edge they take in its tail.", "The rest of the states lies in shells that aren't named, such as most elements' outer s, or in no orbital, as between the atoms. Most metals' empty p shells aren't projected on, so their neighbours' counts and shares take in part of that weight.", "The d shell of Sc is wide enough to take in part of the neighbours' states, so its weight in the filled states and at the Fermi level can be too high."], "structure": {"cell": {"a": 4.668, "c": 23.018}, "sites": [["Sc", "6c", 0, 0, 0.1235], ["Sc", "6c", 0, 0, 0.3739], ["Pd", "3a", 0, 0, 0], ["Pd", "6c", 0, 0, 0.2498], ["Ge", "3b", 0, 0, 0.5]], "relaxed_in": "r²SCAN", "starting_structure": "a calculated one from the Alexandria database"}, "values": {"filled_shells": {"Sc 3d": {"electrons_per_atom": 1.8, "centre_eV": -2.45, "lower_mark_eV": -4.7, "upper_mark_eV": -0.3}, "Pd 4d": {"electrons_per_atom": 9.3, "centre_eV": -3.68, "lower_mark_eV": -4.5, "upper_mark_eV": -2.5}, "Ge 4s": {"electrons_per_atom": 1.5, "centre_eV": -8.97, "lower_mark_eV": -9.7, "upper_mark_eV": -4.2}, "Ge 4p": {"electrons_per_atom": 3.4, "centre_eV": -2.99, "lower_mark_eV": -5.0, "upper_mark_eV": -1.0}}, "states_at_the_fermi_level_per_eV_per_atom": 0.64, "mean_states_per_eV_per_atom_in_ranges_from_the_fermi_level": {"−1.5 to 0 eV": 0.48, "−0.3 to 0 eV": 0.52, "0 to 0.3 eV": 0.74, "0 to 1.5 eV": 1.11}, "shares_at_the_fermi_level_percent": {"Sc 3d": 61, "Pd 4d": 11, "Ge 4p": 5, "the rest": 22}, "states_at_the_fermi_level_per_eV_per_atom_of_its_element": {"Sc 3d": 0.78, "Pd 4d": 0.19, "Ge 4s": 0.016, "Ge 4p": 0.26}}, "ground_state": {"method": "r²SCAN", "program": "our DFT code", "energy_above_hull_meV_per_atom": 42, "magnetic_order": "none"}, "notes_on_the_results": {"notes": ["Within 1.5 eV of the Fermi level the density of states, per eV and atom and averaged over about 0.1 eV, is highest (1.66) at +1.15 eV. Within 1.5 eV of the Fermi level it is lowest (0.28) at −0.55 eV."]}, "run_times": {"this_property": ["Our DFT code, r²SCAN single point with density of states (8 atoms, 9×9×9 k-mesh, 17×17×17 k-mesh for the density of states): 22 s on 16 vCPUs (AMD EPYC)."]}}